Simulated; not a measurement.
{"material": "amorphous SiO₂/largely crystalline HfO₂ with an oxide layer of 75% Ta and 25% In", "family": "dipole layers between amorphous silica and largely crystalline hafnia", "design": {"dopant": "In", "codopant": "Ta", "share": 75}, "added_cations_1e14_per_cm2": {"In": 1.81, "Ta": 5.44}, "method": "Learned potentials made this structure. NEP89 quenched the two films, and PET-MAD relaxed them, and then, with every mass set to 25 u, melted the middle of the stack at 5000 K, held it at 3200 K for 4.5 ps, cooled it to 1400 K in 9 ps and then to 100 K, and relaxed it. r²SCAN at 500 eV (PAW, Γ point, dipole correction) then relaxed it for up to 12 steps, towards 0.12 eV/Å. Atoms tagged 0 stayed where the potentials put them, and those tagged 2 moved as one body. The undoped stacks' and crystalline oxides' values were calculated beforehand in the DFT code, with the same PAW files. A threshold shift is the vacuum step of a blank, which is the same stack with a layer of HfO₂, less this stack's.", "check_against_measurements": "This method missed its check: for six elements, differences between mean shifts were 0.32 V off, where 0.25 was allowed and predicting no change gives 0.44. That supports a large change's direction, and not its size. The other quantities are unchecked. No measured shift was compared for In.", "limits": "There is no silicon channel, gate metal or fixed charge, and the layer was put at the interface by hand. The potentials have no explicit long-range electrostatics. PET-MAD's energies favour large dipoles more than r²SCAN's do, so it probably exaggerates differences between layers. The slab's free faces can set its gap. The melt's height is fixed by an assumed volume for each oxide, which the added thickness mostly repeats.", "note": "This is one small glass. Its step scatters from glass to glass by 0.6 to 1.2 V, depending on the layer, so only the mean of many is a prediction. A state's shares are as the DFT code divides it among the atoms, and another division would give other shares.", "zero_of_the_shifts": "The blank only adds HfO₂ to HfO₂, which should shift nothing, yet its vacuum step lies 0.26 ± 0.05 V from that of the stack with no layer, for an unknown cause. So the zero of these shifts is unsure by about that much, and those from the blank were mostly more negative than the measured ones. This layer's mean shift is negative from the blank and positive from the stack with no layer, so the calculation doesn't show which way it moves a threshold.", "threshold_shift_of_all_cells_V": {"mean": -0.148, "standard_error": 0.063, "cells": 125, "mean_from_the_stack_with_no_layer": 0.108}, "r2SCAN": {"vacuum_step_hafnia_less_silica_eV": -1.73, "slab_gap_eV": 3.556, "highest_filled_state_shares": {"Si": 0.0, "O": 0.95, "Hf": 0.03, "Ta": 0.0, "In": 0.01}, "lowest_empty_state_shares": {"Si": 0.01, "O": 0.35, "Hf": 0.05, "Ta": 0.5, "In": 0.1}, "threshold_shift_V": 0.037, "largest_force_left_eV_per_angstrom": 0.055, "dopants": {"In": {"effective_coordination_number": 4.77, "oxygen_bond_angstrom": 2.159, "share_of_its_oxygens_on_Si": 0.0, "share_of_its_oxygens_on_Hf": 0.8}, "Ta": {"effective_coordination_number": 4.85, "oxygen_bond_angstrom": 1.935, "share_of_its_oxygens_on_Si": 0.12, "share_of_its_oxygens_on_Hf": 0.62}}, "Si_O_Si_bridges": 45, "oxygens_on_one_Si": 6, "O_O_bonds": 0}, "structure_from_the_learned_potentials": {"cell_angstrom": [10.5, 10.5, 30.0], "elements": "Si O O O O O Si O O O O O Si Si O Si O O O Si O O O Si O Si Si Si O O Si Si O Si Si Si O O O Si Si O Si O O Si O O O O O Si O Si O O O O Si O Si O Si O O O O O O O O O O O O O O O Hf Hf O O O O O Hf Hf Hf Hf O O O O O O O Hf O Hf Hf O Hf O Hf Hf O O O O O Hf O O O O O O Hf O O O Hf O O Hf Hf O Hf O O Hf O Hf Hf O Hf O O O O O O Hf Hf O O Ta Ta In O O O O Ta O O Ta O O In O O Ta O O O O O Ta O", "tags": "11011111001111111000010010000111011000100000100000101010101000101110011111122212122121211121221121222221222111211212211212111112221221221112221111111111111111111111111111", "positions_angstrom": [[9.471, 0.764, 11.76], [10.469, 9.477, 15.884], [5.498, 1.942, 7.967], [4.85, 9.853, 11.469], [7.881, 1.134, 11.921], [5.321, 7.3, 11.549], [2.62, 6.953, 9.538], [3.462, 6.584, 15.391], [8.62, 5.064, 6.867], [3.021, 6.167, 8.173], [3.429, 1.096, 12.652], [9.711, 5.264, 11.59], [4.948, 8.518, 10.614], [6.641, 1.66, 12.821], [4.458, 5.383, 12.894], [9.341, 8.406, 12.398], [7.016, 5.369, 11.888], [2.45, 4.68, 5.964], [6.457, 4.384, 8.196], [3.416, 8.642, 6.428], [3.221, 0.674, 7.607], [8.214, 5.793, 9.453], [1.993, 8.897, 7.224], [6.089, 3.212, 7.144], [10.042, 0.967, 13.292], [8.752, 9.887, 7.489], [2.376, 6.126, 6.658], [6.188, 8.374, 7.979], [5.011, 3.895, 6.141], [3.793, 1.609, 10.068], [3.075, 5.072, 12.07], [3.978, 2.177, 11.576], [9.232, 0.253, 6.19], [8.309, 5.946, 11.055], [0.145, 5.728, 12.843], [0.744, 7.982, 7.75], [3.233, 3.182, 7.959], [9.786, 8.64, 7.661], [1.106, 7.524, 9.289], [7.53, 5.58, 7.983], [8.826, 3.444, 6.768], [0.48, 1.343, 7.807], [0.002, 1.269, 6.247], [3.533, 9.895, 5.398], [3.555, 8.227, 9.852], [3.462, 3.5, 6.36], [7.404, 2.807, 6.297], [4.726, 8.61, 7.361], [8.807, 0.345, 8.808], [3.287, 2.171, 5.453], [10.496, 7.352, 12.949], [3.953, 1.818, 8.508], [9.798, 9.683, 11.49], [2.821, 0.724, 6.0], [3.11, 3.513, 11.701], [9.991, 2.781, 5.84], [5.563, 2.416, 11.865], [9.069, 2.975, 8.31], [5.844, 6.26, 12.639], [6.768, 6.92, 7.561], [9.789, 1.638, 8.867], [0.836, 6.633, 6.82], [4.409, 10.332, 12.957], [7.237, 9.408, 7.315], [3.605, 0.184, 16.141], [10.092, 1.654, 10.501], [4.68, 3.363, 15.159], [3.229, 7.18, 5.747], [1.272, 0.677, 5.486], [8.381, 7.524, 11.441], [5.567, 8.755, 16.22], [6.144, 8.659, 9.546], [1.214, 6.993, 18.888], [5.771, 5.119, 16.389], [8.984, 1.949, 20.922], [10.096, 5.388, 24.553], [2.039, 5.394, 24.592], [7.607, 3.646, 22.784], [2.492, 8.905, 19.212], [0.891, 0.138, 24.173], [6.353, 8.974, 20.737], [10.133, 3.638, 22.596], [2.04, 8.887, 24.593], [1.423, 0.335, 18.939], [4.841, 5.4, 24.534], [10.415, 0.217, 20.463], [3.471, 8.893, 23.058], [10.36, 3.686, 20.45], [0.05, 7.717, 17.064], [3.777, 8.981, 20.93], [4.842, 1.899, 24.536], [6.504, 0.139, 18.765], [10.133, 7.14, 22.596], [4.882, 7.145, 22.576], [6.67, 2.11, 16.922], [6.329, 1.921, 20.599], [8.724, 5.396, 23.08], [1.716, 5.355, 12.905], [8.724, 1.896, 23.08], [0.891, 7.14, 24.175], [7.609, 7.148, 22.785], [6.132, 0.148, 24.168], [4.841, 8.897, 24.532], [7.239, 8.418, 15.162], [0.893, 3.639, 24.175], [2.353, 0.14, 22.775], [4.881, 3.643, 22.58], [3.745, 9.15, 13.791], [3.714, 7.138, 19.22], [2.08, 8.489, 17.152], [6.134, 3.647, 24.167], [6.741, 7.291, 18.873], [0.998, 8.915, 20.571], [7.281, 5.398, 24.597], [3.678, 1.765, 20.971], [2.356, 3.643, 22.778], [10.096, 8.896, 24.552], [3.641, 8.755, 15.744], [9.043, 0.221, 18.97], [2.043, 1.889, 24.592], [8.265, 4.322, 16.211], [6.134, 7.147, 24.165], [6.106, 5.455, 20.818], [9.1, 5.441, 20.858], [7.789, 9.046, 19.272], [5.333, 7.191, 20.478], [1.693, 3.618, 19.088], [3.472, 1.892, 23.061], [7.284, 1.899, 24.602], [7.605, 0.149, 22.786], [5.348, 3.688, 20.342], [7.281, 8.899, 24.598], [3.472, 5.395, 23.06], [5.183, 0.148, 20.514], [2.353, 7.143, 22.773], [8.723, 8.898, 23.079], [3.837, 0.058, 18.962], [1.053, 1.937, 20.789], [10.032, 2.149, 15.816], [4.88, 0.146, 22.579], [10.101, 1.89, 24.549], [10.132, 0.136, 22.593], [10.272, 7.097, 20.496], [7.863, 2.059, 19.128], [8.634, 9.019, 13.718], [7.16, 2.689, 13.991], [10.388, 4.126, 15.799], [3.637, 4.854, 15.923], [5.09, 0.784, 17.278], [5.831, 0.427, 13.57], [4.181, 2.626, 18.686], [1.064, 5.422, 20.728], [7.897, 10.458, 15.644], [2.462, 5.513, 19.341], [9.435, 3.257, 18.751], [6.827, 3.881, 18.922], [9.582, 0.405, 15.096], [8.397, 7.419, 16.386], [9.428, 7.853, 18.703], [7.358, 5.696, 17.699], [0.052, 5.734, 16.786], [1.81, 4.081, 15.673], [6.565, 3.45, 15.652], [2.841, 5.913, 10.726], [8.966, 8.883, 20.949], [3.63, 5.045, 20.75], [10.068, 4.867, 14.13], [3.381, 4.994, 17.74], [2.554, 1.859, 19.42], [6.436, 6.997, 13.945]]}, "structure_after_r2SCAN": {"cell_angstrom": [10.5, 10.5, 30.0], "elements": "Si O O O O O Si O O O O O Si Si O Si O O O Si O O O Si O Si Si Si O O Si Si O Si Si Si O O O Si Si O Si O O Si O O O O O Si O Si O O O O Si O Si O Si O O O O O O O O O O O O O O O Hf Hf O O O O O Hf Hf Hf Hf O O O O O O O Hf O Hf Hf O Hf O Hf Hf O O O O O Hf O O O O O O Hf O O O Hf O O Hf Hf O Hf O O Hf O Hf Hf O Hf O O O O O O Hf Hf O O Ta Ta In O O O O Ta O O Ta O O In O O Ta O O O O O Ta O", "tags": "11011111001111111000010010000111011000100000100000101010101000101110011111122212122121211121221121222221222111211212211212111112221221221112221111111111111111111111111111", "positions_angstrom": [[9.466, 0.824, 11.728], [10.412, 9.72, 15.81], [5.498, 1.942, 7.967], [4.83, 9.919, 11.388], [7.865, 1.168, 11.851], [5.249, 7.344, 11.526], [2.614, 6.972, 9.525], [3.317, 6.672, 15.219], [8.62, 5.064, 6.867], [3.021, 6.167, 8.173], [3.422, 1.145, 12.64], [9.706, 5.3, 11.638], [4.915, 8.558, 10.573], [6.625, 1.693, 12.748], [4.477, 5.393, 12.879], [9.373, 8.468, 12.344], [7.004, 5.43, 11.818], [2.45, 4.68, 5.964], [6.457, 4.384, 8.196], [3.416, 8.642, 6.428], [3.221, 0.674, 7.607], [8.246, 5.793, 9.438], [1.993, 8.897, 7.224], [6.089, 3.212, 7.144], [9.997, 1.123, 13.252], [8.752, 9.887, 7.489], [2.376, 6.126, 6.658], [6.188, 8.374, 7.979], [5.011, 3.895, 6.141], [3.756, 1.623, 10.061], [3.077, 5.11, 12.062], [3.953, 2.217, 11.55], [9.232, 0.253, 6.19], [8.334, 5.986, 11.034], [0.156, 5.791, 12.871], [0.744, 7.982, 7.75], [3.233, 3.182, 7.959], [9.786, 8.64, 7.661], [1.093, 7.52, 9.288], [7.53, 5.58, 7.983], [8.826, 3.444, 6.768], [0.48, 1.343, 7.807], [0.002, 1.269, 6.247], [3.533, 9.895, 5.398], [3.528, 8.267, 9.809], [3.462, 3.5, 6.36], [7.404, 2.807, 6.297], [4.726, 8.61, 7.361], [8.807, 0.345, 8.808], [3.287, 2.171, 5.453], [10.523, 7.422, 12.926], [3.953, 1.818, 8.508], [9.855, 9.755, 11.467], [2.821, 0.724, 6.0], [3.097, 3.556, 11.674], [9.991, 2.781, 5.84], [5.542, 2.452, 11.807], [9.069, 2.975, 8.31], [5.836, 6.309, 12.578], [6.768, 6.92, 7.561], [9.789, 1.638, 8.867], [0.836, 6.633, 6.82], [4.401, 10.371, 12.885], [7.237, 9.408, 7.315], [3.792, 0.282, 15.924], [10.103, 1.702, 10.484], [4.62, 3.387, 15.298], [3.229, 7.18, 5.747], [1.272, 0.677, 5.486], [8.433, 7.572, 11.377], [5.526, 8.61, 16.096], [6.143, 8.657, 9.542], [1.082, 7.436, 18.756], [5.674, 5.356, 16.183], [8.888, 2.455, 20.708], [10.002, 5.869, 24.357], [1.945, 5.875, 24.396], [7.513, 4.127, 22.588], [2.374, 9.366, 19.026], [0.797, 0.62, 23.977], [6.259, 9.444, 20.583], [10.039, 4.119, 22.4], [1.946, 9.369, 24.396], [1.252, 0.804, 18.726], [4.746, 5.881, 24.338], [10.279, 0.669, 20.262], [3.377, 9.374, 22.862], [10.255, 4.147, 20.246], [-0.017, 7.98, 16.948], [3.683, 9.474, 20.731], [4.748, 2.38, 24.34], [6.304, 0.534, 18.576], [10.039, 7.621, 22.4], [4.788, 7.626, 22.38], [6.744, 2.421, 16.859], [6.217, 2.392, 20.362], [8.63, 5.877, 22.884], [1.721, 5.384, 12.904], [8.629, 2.377, 22.884], [0.797, 7.622, 23.979], [7.515, 7.629, 22.589], [6.038, 0.629, 23.972], [4.746, 9.378, 24.336], [7.184, 8.558, 15.012], [0.798, 4.121, 23.979], [2.259, 0.621, 22.578], [4.787, 4.124, 22.383], [3.737, 9.166, 13.676], [3.576, 7.599, 19.119], [2.055, 8.785, 17.01], [6.039, 4.128, 23.971], [6.616, 7.729, 18.703], [0.892, 9.388, 20.383], [7.186, 5.879, 24.401], [3.593, 2.296, 20.745], [2.261, 4.124, 22.581], [10.002, 9.377, 24.356], [3.646, 8.857, 15.636], [8.882, 0.684, 18.79], [1.948, 2.37, 24.396], [8.176, 4.601, 16.058], [6.039, 7.629, 23.968], [6.016, 5.92, 20.675], [8.992, 5.896, 20.643], [7.642, 9.502, 19.075], [5.248, 7.664, 20.3], [1.579, 4.089, 18.93], [3.378, 2.374, 22.864], [7.189, 2.38, 24.406], [7.511, 0.63, 22.59], [5.259, 4.186, 20.185], [7.186, 9.38, 24.402], [3.377, 5.876, 22.864], [5.065, 0.608, 20.305], [2.258, 7.624, 22.577], [8.629, 9.38, 22.882], [3.651, 0.547, 18.786], [0.949, 2.386, 20.613], [9.912, 2.33, 15.828], [4.786, 0.627, 22.383], [10.006, 2.371, 24.352], [10.037, 0.617, 22.397], [10.138, 7.566, 20.314], [7.745, 2.513, 18.894], [8.62, 9.101, 13.617], [7.11, 2.749, 13.912], [10.323, 4.312, 15.919], [3.582, 5.018, 15.901], [4.863, 1.422, 17.105], [5.842, 0.434, 13.482], [4.016, 3.032, 18.349], [0.957, 5.878, 20.597], [7.808, 10.597, 15.539], [2.35, 5.974, 19.215], [9.38, 3.688, 18.483], [6.708, 4.359, 18.729], [9.492, 0.624, 15.05], [8.349, 7.586, 16.253], [9.313, 8.324, 18.519], [7.202, 6.103, 17.487], [0.01, 5.979, 16.796], [1.748, 4.176, 15.817], [6.563, 3.678, 15.509], [2.848, 5.959, 10.729], [8.864, 9.363, 20.75], [3.535, 5.486, 20.596], [10.103, 5.002, 14.206], [3.363, 5.468, 17.673], [2.407, 2.297, 19.228], [6.47, 7.056, 13.845]]}, "run_times": ["melt and quench of 2 cells with the learned potential PET-MAD, 64 runs (170 atoms): 2,376 to 5,275 s each on 4 vCPUs (AMD EPYC, Intel Xeon).", "r²SCAN relaxation, 128 runs (170 atoms): 103 to 959 s each on 16 vCPUs (AMD EPYC, Intel Xeon).", "HSE06 single point, 4 runs (170 atoms): 453 to 756 s each on 16 vCPUs (AMD EPYC, Intel Xeon)."]}